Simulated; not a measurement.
{"formula": "AgAuTe4", "space_group": "P2/c", "property": "the elastic constants, and the bulk, shear and Young's moduli", "method": {"name": "small strains, starting from the crystal as relaxed in PBE", "program": "our DFT code", "run_in": "PBE", "as_run": ["Our DFT code strained the relaxed crystal, in PBE."], "by_quantity": ["bulk modulus: PBE, Hill's mean"], "in_general": "The cell is strained slightly along each independent direction, its atoms are relaxed, and the elastic constants are read from the stresses, in the ground state's own method and magnetic order. The moduli are Hill's means for a dense polycrystal at 0 K. They say how a perfect crystal gives at first, and nothing of when it yields or breaks. Our DFT code, VASP or ABINIT gives the forces and stresses, and our own scripts fit the constants to them. Outside our DFT code they also relax the atoms, and they correct VASP's stress for its cutoff."}, "notes": ["Our DFT code strained the relaxed crystal, in PBE."], "values": {"bulk_modulus_in_GPa": 27, "shear_modulus_in_GPa": 17, "Young's_modulus_in_GPa": 42}, "structure": {"cell": {"a": 9.061, "b": 4.575, "c": 10.279, "beta": 123.97}, "sites": [["Ag", "2e", 0, 0.0184, 0.25], ["Au", "2b", 0.5, 0.5, 0], ["Te", "4g", 0.2034, 0.4673, 0.2055], ["Te", "4g", 0.3065, 0.1006, 0.0447]], "relaxed_in": "PBE", "starting_structure": "a measured one from the Crystallography Open Database"}, "notes_on_the_results": {"notes": ["Elastic constants in GPa (atoms relaxed under strains of about 2%, x along a and y in the plane of a and b): C₁₁ = 53.4, C₁₂ = 19.6, C₁₃ = 18.7, C₂₂ = 32.5, C₂₃ = 14.0, C₃₃ = 69.9, C₄₄ = 14.0, C₅₅ = 21.9, C₆₆ = 21.7, C₁₅ = −3.8, C₂₅ = −4.1, C₃₅ = 5.1, C₄₆ = −4.3.", "A polycrystal, by Hill's mean: bulk modulus 27.4 GPa, shear modulus 17.1 GPa, Young's modulus 42.5 GPa, Poisson's ratio 0.24."]}, "run_times": {"this_calculation": ["Our DFT code, PBE relaxation in a fixed cell for the elastic constants, 8 runs (12 atoms, 686 k-points): from 2.3 min (5 steps) to 4.9 min (6 steps) on 16 vCPUs, summing to 29 min."]}}